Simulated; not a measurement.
{"formula": "Na2AsS3", "space_group": "C2/m", "property": "band gap", "method": {"name": "HSE06, without phonons or spin–orbit coupling, but for the values that name the coupling", "program": "dft", "known_error": "In our tests on 150 semiconductors to which it gave 1 to 4 eV, HSE06 missed the measured gap by 0.3 eV on average, and was up to about 1 eV too narrow in ionic ones."}, "notes": ["HSE06's band edges were sought on its k-mesh, at points where the ground state's bands lie at or near their edges, and where its own levels pointed to a narrower gap. So a place that symmetry doesn't fix is usually taken from those bands, and is only rough.", "Coordinates of k are in the reciprocal axes of the conventional cell."], "values": {"band_gap_eV": 3.06, "gap_type": "indirect", "valence_top_at": "zone-boundary point k = (0, 1, 0)", "conduction_bottom_at": "zone-boundary point k = (0, 0, 0.5)", "least_direct_gap_eV": 3.25, "least_direct_gap_at": "near k = (0.3, 1, −0.03)", "band_gap_with_spin_orbit_eV": 3.06}, "structure": {"cell": {"a": 6.803, "b": 11.418, "c": 7.703, "beta": 106.31}, "sites": [["Na", "4g", 0, 0.1625, 0], ["Na", "4h", 0, 0.3146, 0.5], ["As", "4i", 0.4427, 0, 0.8321], ["S", "4i", 0.2834, 0, 0.2562], ["S", "8j", 0.2307, 0.3409, 0.2369]], "relaxed_in": "r²SCAN", "starting_structure": "a calculated one, made by putting other elements into a structure from the Materials Project or the Crystallography Open Database and relaxing it with the learned potential PET-OMat"}, "ground_state": {"method": "r²SCAN", "program": "dft", "energy_above_hull_meV_per_atom": 11, "band_gap_eV": 2.31, "magnetic_order": "none"}, "notes_on_the_results": {"notes": ["Spin–orbit coupling doesn't change the gap in r²SCAN on this structure, and so is taken not to change HSE06's."]}, "run_times": {"this_property": ["HSE06 single point with band energies (12 atoms, 36 k-points, bands at 6 k-points): 26 s on 16 vCPUs (Intel Xeon).", "r²SCAN+SOC single point with band energies (12 atoms, 32 k-points, with a search for the band edges over many further k-points): 21 s on 16 vCPUs (Intel Xeon).", "Together these used 13 vCPU-minutes.", "Of these, the runs added for a study of the band edges with spin–orbit coupling (methods run: r²SCAN+SOC) used 5.6 vCPU-minutes.", "A calculation may also rest on runs that weren't added for it."]}}